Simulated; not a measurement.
{"formula": "HfRhPt", "space_group": "P6_3/mmc", "property": "electric field gradients and quadrupole couplings", "method": {"name": "r²SCAN", "program": "dft", "known_error": "These runs use's own PAW data, which differ from the ground state's."}, "notes": ["The gradients are for atoms at rest. Vzz is the tensor's principal value of largest size. A coupling is the size of eQVzz/h, for the isotope's tabulated quadrupole moment Q (Stone, IAEA, INDC(NDS)-0833, 2021).", "Spin–orbit coupling is left out, which can move the gradients at and beside Hf and Pt. In our tests it moved some heavy elements' by next to nothing, and Bi's in Bi₂Se₃ by over half.", "We haven't compared a gradient at Pt with measurement, so the known error doesn't cover it."], "caution": "Some of these results are doubtful; see the notes after them.", "structure": {"cell": {"a": 4.525, "c": 5.504}, "sites": [["Hf", "2c", "1/3", "2/3", 0.25], ["Rh", "2d", "1/3", "2/3", 0.75], ["Pt", "2a", 0, 0, 0]], "relaxed_in": "r²SCAN", "starting_structure": "a calculated one from the Alexandria database"}, "values": {"sites": {"Hf": {"Vzz_1e21_V_per_m2": 13.0, "asymmetry": 0.0, "isotope": "177Hf", "quadrupole_coupling_size_MHz": 1057, "highest_NQR_line_MHz": 227}, "Rh": {"Vzz_1e21_V_per_m2": 9.36, "asymmetry": 0.0}, "Pt": {"Vzz_1e21_V_per_m2": -14.3, "asymmetry": 0.0, "Vzz_axis": "along c (towards a neighbouring Pt)"}}}, "ground_state": {"method": "r²SCAN", "program": "dft", "energy_above_hull_meV_per_atom": 65, "magnetic_order": "none"}, "notes_on_the_results": {"notes": ["By Löwdin's projections in the DFT code, Pt's d orbitals hold 8.94 electrons, and dxy + dx²−y² − (dxz + dyz)/2 − dz² is −0.01, with z along the axis of Vzz. These counts move charge from anions to cations, so they compare only between sites with like neighbours, and to about 0.03 electron. A positive imbalance makes Vzz more positive, but uneven p orbitals, which aren't counted, often outweigh it.", "The gradient at Pt is what is left of large parts that cancel.", "At Hf and Rh, a coarser mesh of k-points may change the gradient by up to a quarter, or by 0.04 × 10²¹ V/m² where it is small."]}, "run_times": {"this_property": ["r²SCAN single point with electric field gradients (6 atoms, 4,860 k-points): 97 s on 4 vCPUs (Intel Xeon).", "r²SCAN single point with electric field gradients on a coarser k-mesh as a check (6 atoms, 2,352 k-points): 68 s on 4 vCPUs (Intel Xeon).", "r²SCAN single point (6 atoms, 1,089 k-points): 19 s on 4 vCPUs (AMD EPYC).", "Together these used 12 vCPU-minutes."]}}